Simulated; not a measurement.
{"formula": "Co2O(PO4)", "space_group": "I4_1/amd", "property": "a calculation that gave no result", "of": {"calculation": "small strains"}, "method": {"name": "small strains, for the crystal as relaxed in r²SCAN+U (U = 2.3 eV on Co)", "program": "The DFT code for the ground state"}, "notes": ["The remaining notes are on the crystal's structure and ground state.", "A real form can lie above another if it is made at high pressure or temperature. DFT can also misrank two forms, as r²SCAN puts rutile above anatase, and hcp Co above bcc.", "r²SCAN+U can choose the wrong magnetic order, or give one to a crystal that really has none."], "caution": "The crystal's structure or ground state is in some doubt; see the notes after the results.", "structure": {"origin_choice": 2, "cell": {"a": 5.371, "c": 12.039}, "sites": [["Co", "8c", 0, 0, 0], ["P", "4b", 0, 0.25, 0.375], ["O", "4a", 0, 0.75, 0.125], ["O", "16h", 0, 0.0098, 0.3059]], "relaxed_in": "r²SCAN+U (U = 2.3 eV on Co)", "starting_structure": "a calculated one from the Materials Project"}, "ground_state": {"method": "r²SCAN+U", "program": "dft", "energy_above_hull_meV_per_atom": 43, "magnetic_order": "antiferromagnetic"}, "notes_on_the_results": {"notes": ["A strained cell's electrons did not reach self-consistency.", "The remaining notes are on the crystal's structure and ground state.", "Another structure of this formula, one from the Materials Project in space group C2/c, lies 23 meV per atom below the crystal.", "The crystal comes out as a metal with its U, which suits insulators: a U favours moments, and an order of charges or orbitals that would open a gap can be missed."]}, "run_times": {"this_calculation": ["r²SCAN+U relaxation in a fixed cell for the elastic constants, with its SCF unconverged, 4 runs (16 atoms, 11×11×11 k-mesh, spin-polarised): from 7.8 min to 24 min (both of those: 1 step) on 16 vCPUs (AMD EPYC), summing to 56 min."]}}